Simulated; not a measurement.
{"formula": "Y3Pd3Ag2", "space_group": "P6_3/mcm", "property": "relaxed structure and formation energy", "method": {"name": "r²SCAN", "program": "dft", "known_error": "On alloys and other crystals with few anions or none in our tests, it missed measured formation enthalpies by 0.05 eV per atom and volumes by 1.5% on average. Its competing phases and elements may have used any of our builds. Put on one zero, their energies agreed within 0.13 meV per atom in nine of ten, but about one magnetic run in fifty ended in another state."}, "notes": ["A learned potential took the relaxation's first steps, and DFT finished it. No distortion of lower symmetry was looked for, except any that an order of spins or orbitals brings, so the crystal may be unstable against one.", "The hull is built from a list of measured and predicted phases of these elements, in the same method. Most of those were relaxed by a learned potential and then loosely by DFT, which in a few left the potential's cell as it was.", "In our tests the cohesive energies of 22 transition metals missed by 0.4 eV per atom on average, and a compound carries its elements' errors in proportion.", "The states at the Fermi level are averaged over about 0.1 eV.", "The formation energy is relative to hcp Y (ferromagnetic in r²SCAN, unlike the real metal; the moments lower that metal by about 40 meV per Y atom), fcc Pd (ferromagnetic in r²SCAN, unlike the real metal; the moments lower that metal by about 10 meV per Pd atom) and fcc Ag.", "Our list of phases has no other structure of this formula, so none was compared."], "structure": {"cell": {"a": 8.403, "c": 5.625}, "sites": [["Y", "6g", 0.2833, 0, 0.25], ["Pd", "6g", 0.62, 0, 0.25], ["Ag", "4d", "1/3", "2/3", 0]], "relaxed_in": "r²SCAN", "before_relaxation": {"source": "a calculated one from the Alexandria database", "space_group": "P6_3/mcm", "cell": {"a": 8.471, "c": 5.648}, "sites": [["Y", "6g", 0.2816, 0, 0.25], ["Pd", "6g", 0.6203, 0, 0.25], ["Ag", "4d", "1/3", "2/3", 0]]}}, "values": {"formation_energy_eV_per_atom": -0.62, "energy_above_hull_meV_per_atom": 91, "cohesive_energy_eV_per_atom": 4.42, "band_gap_eV": 0.0, "states_at_fermi_level_per_eV_per_atom": 0.66, "unenhanced_sommerfeld_coefficient_mJ_per_K2_per_mol_of_atoms": 1.56, "density_g_per_cm3": 7.74, "volume_Å3_per_atom": 21.5, "magnetic_order": "none", "dimensions_of_bonding": 3, "is_polar": false, "nearest_neighbours_Å": {"Ag–Ag": 2.81, "Y–Pd": 2.83}, "neighbours": {"Y": "5 Pd (1 at 2.83, 2 at 2.87 and 2 at 2.93 Å), 4 Ag at 3.34 Å and 4 Y at 3.68 Å", "Pd": "5 Y (1 at 2.83, 2 at 2.87 and 2 at 2.93 Å) and 4 Ag at 2.98 Å", "Ag": "2 Ag at 2.81 Å, 6 Pd at 2.98 Å and 6 Y at 3.34 Å"}, "shortest_distances_of_other_pairs_Å": {"Pd–Pd": 3.46}, "lowest_mixture_of_other_formulas": [{"formula": "YPdAg", "space_group": "Cmcm", "share_of_atoms": 0.75, "formation_energy_eV_per_atom": -0.641, "structure_is_from": "Alexandria"}, {"formula": "YPd", "space_group": "Cmcm", "share_of_atoms": 0.25, "formation_energy_eV_per_atom": -0.921, "structure_is_from": "the Materials Project"}], "energy_above_that_mixture_meV_per_atom": 91}, "notes_on_the_results": {"notes": ["No lower state came from starting with parallel or opposed spins."]}, "run_times": {"relaxation_and_ground_state": ["The learned potential PET-MAD, first guess at the structure, which DFT may not use (16 atoms): 11 s on 4 vCPUs (Intel Xeon).", "r²SCAN single point, 5 runs (16 atoms): from 12 s (175 k-points, light settings) to 24 s (324 k-points) on 4 vCPUs (AMD EPYC), summing to 76 s.", "r²SCAN single point, 8 runs (spin-polarised, light settings): from 11 s (16 atoms, 175 k-points) to 34 s (32 atoms, 126 k-points) on 16 vCPUs, summing to 2.5 min.", "r²SCAN relaxation (16 atoms, 175 k-points, 5 steps): 16 s on 16 vCPUs (Intel Xeon).", "r²SCAN single point with band energies (16 atoms, 175 k-points, bands at 78 k-points): 15 s on 16 vCPUs (AMD EPYC).", "Together these used 54 vCPU-minutes."]}}